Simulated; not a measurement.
{"formula": "ZrGeTeSe3", "space_group": "Cmc2_1", "property": "orbital make-up of the electronic states", "method": {"name": "r²SCAN+rVV10, with Löwdin's projections of the states", "program": "our DFT code", "known_error": "In our tests on 61 crystals, our DFT code and VASP agreed within 0.05 eV on a centre and 1 point on a share nine times in ten, but another choice of orbitals often changes a share by 10 to 60% of itself, and typically moves a centre by 0.1 eV, or by 0.3 for an early metal's d and 0.7 for a metal's p."}, "notes": ["Our DFT code projects the states on free atoms' orbitals, made orthogonal by Löwdin's method, and our own script averages over energy, so counts and shares are approximate.", "A shell's centre is the mean energy of the middle 80% of its filled states, over all its element's atoms, and its marks are the means around their 10% and 90% points. Its count includes its share of the bonds, so a formally empty shell has one too.", "Energies are from the valence-band top, and states are counted down to −17 eV. A shell may have gaps between its marks, so its centre is a mean and needn't be a level. Weight in a distant band can pull a mark far out, and the centre too.", "The shares of the highest filled and the lowest empty state are means over any states that are degenerate with them. Those within 0.3 eV can differ, since a flatter band nearby can outweigh that state.", "The rest of the states lies in shells that aren't named, such as most elements' outer s, or in no orbital, as between the atoms. Most metals' empty p shells aren't projected on, so their neighbours' counts and shares take in part of that weight.", "These states are calculated without spin–orbit coupling, which would split Se 4p and Te 5p.", "The remaining notes are on the crystal's structure and ground state.", "Without spin–orbit coupling, a narrow gap in r²SCAN+rVV10 of a compound of Sb, Te, Hg or Tl can be too wide as well as too narrow."], "structure": {"cell": {"a": 3.804, "b": 15.383, "c": 10.462}, "sites": [["Zr", "4a", 0, 0.1511, 0], ["Ge", "4a", 0, 0.2743, 0.2037], ["Te", "4a", 0, 0.4945, 0.4735], ["Se", "4a", 0, 0.1233, 0.7315], ["Se", "4a", 0, 0.2285, 0.4286], ["Se", "4a", 0, 0.4026, 0.6769]], "relaxed_in": "r²SCAN+rVV10", "starting_structure": "a calculated one from the Open Quantum Materials Database"}, "values": {"filled_shells": {"Zr 4d": {"electrons_per_atom": 2.9, "centre_eV": -2.84, "lower_mark_eV": null, "upper_mark_eV": -0.9}, "Ge 4s": {"electrons_per_atom": 1.6, "centre_eV": -8.08, "lower_mark_eV": -13.3, "upper_mark_eV": -2.5}, "Ge 4p": {"electrons_per_atom": 2.2, "centre_eV": null, "lower_mark_eV": null, "upper_mark_eV": -1.3}, "Te 5s": {"electrons_per_atom": 1.9, "centre_eV": -10.99, "lower_mark_eV": -13.9, "upper_mark_eV": -6.9}, "Te 5p": {"electrons_per_atom": 4.0, "centre_eV": -2.82, "lower_mark_eV": -5.5, "upper_mark_eV": -0.8}, "Se 4p": {"electrons_per_atom": 4.4, "centre_eV": -3.1, "lower_mark_eV": -5.8, "upper_mark_eV": -1.3}}, "shares_within_0.3_eV_of_the_valence_band_top_percent": {"Te 5p": 38, "Se 4p": 30, "Zr 4d": 21, "Ge 4p": 6, "Ge 4s": 2, "the rest": 2}, "shares_within_0.3_eV_of_the_conduction_band_bottom_percent": {"Zr 4d": 48, "Se 4p": 19, "Te 5p": 16, "Ge 4p": 6, "Ge 4s": 2, "the rest": 8}, "shares_of_the_highest_filled_state_percent": {"Se 4p": 43, "Zr 4d": 21, "Te 5p": 19, "Ge 4p": 9, "Ge 4s": 5, "the rest": 3}, "shares_of_the_lowest_empty_state_percent": {"Zr 4d": 32, "Te 5p": 29, "Se 4p": 14, "Ge 4p": 12, "Ge 4s": 1, "Te 5s": 1, "the rest": 11}}, "ground_state": {"method": "r²SCAN+rVV10", "program": "our DFT code", "energy_above_hull_meV_per_atom": 21, "magnetic_order": "none"}, "notes_on_the_results": {"notes": ["Part of Ge 4p lies far down, among the s bands, which pull its lower mark down to −13.0 eV, and can pull its centre too, which comes out at −4.46 eV, so neither is given as a value.", "Part of Zr 4d lies far down, among the s bands, which pull its lower mark down to −8.8 eV, so that isn't given as a value."]}, "run_times": {"this_property": ["Our DFT code, r²SCAN+rVV10 single point with density of states (12 atoms, 192 k-points, 1,350-point k-mesh for the density of states): 1.8 min on 16 vCPUs (AMD EPYC)."]}}